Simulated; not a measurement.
{"formula": "KZr2F8", "space_group": "C2/m", "property": "relaxed structure and formation energy", "method": {"name": "r²SCAN", "program": "dft", "known_error": "On oxides and halides in our tests, it missed measured formation enthalpies by 0.07 eV per atom and volumes by 1% on average. Its competing phases and elements may have used any of our builds. Put on one zero, their energies agreed within 0.13 meV per atom in nine of ten, but about one magnetic run in fifty ended in another state."}, "notes": ["A learned potential took the relaxation's first steps, and DFT finished it. No distortion of lower symmetry was looked for, except any that an order of spins or orbitals brings, so the crystal may be unstable against one.", "The hull is built from a list of measured and predicted phases of these elements, in the same method. Most of those were relaxed by a learned potential and then loosely by DFT, which in a few left the potential's cell as it was.", "In our tests the cohesive energies of 22 transition metals missed by 0.4 eV per atom on average, and a compound carries its elements' errors in proportion.", "The states at the Fermi level are averaged over about 0.1 eV.", "A label such as F1 counts that element's sites, in the structure's order.", "The formation energy is relative to bcc K, ω-Zr (lower in r²SCAN than its usual form) and F₂ molecules.", "Our list of phases has no other structure of this formula, so none was compared.", "Without a U, r²SCAN can turn an insulating oxide or halide with moments into a metal.", "r²SCAN can give a metal moments that are too large, or that the real one lacks, and can choose the wrong order."], "caution": "Some of these results are doubtful; see the notes after them.", "structure": {"cell": {"a": 6.701, "b": 10.097, "c": 4.158, "beta": 100.55}, "sites": [["K", "2a", 0, 0, 0], ["Zr", "4h", 0, 0.3203, 0.5], ["F", "4g", 0, 0.2664, 0], ["F", "4i", 0.4066, 0, 0.2332], ["F", "8j", 0.1908, 0.1432, 0.5659]], "relaxed_in": "r²SCAN", "before_relaxation": {"source": "a calculated one from the Alexandria database", "space_group": "C2/m", "cell": {"a": 6.803, "b": 10.286, "c": 4.224, "beta": 99.7}, "sites": [["K", "2a", 0, 0, 0], ["Zr", "4h", 0, 0.3208, 0.5], ["F", "4g", 0, 0.2686, 0], ["F", "4i", 0.4073, 0, 0.2376], ["F", "8j", 0.1896, 0.1446, 0.5637]]}}, "values": {"formation_energy_eV_per_atom": -3.8, "energy_above_hull_meV_per_atom": 25, "cohesive_energy_eV_per_atom": 5.55, "band_gap_eV": 0.0, "states_at_fermi_level_per_eV_per_atom": 0.26, "unenhanced_sommerfeld_coefficient_mJ_per_K2_per_mol_of_atoms": 0.61, "density_g_per_cm3": 4.48, "volume_Å3_per_atom": 12.57, "magnetic_order": "ferromagnetic", "kind_of_order_is_decided_in_this_method": false, "net_moment_μB_per_formula_unit": 1.0, "dimensions_of_bonding": 3, "is_polar": false, "nearest_neighbours_Å": {"Zr–F": 2.15, "K–F": 2.69}, "neighbours": {"K": "12 F at 2.69 to 2.86 Å [KF₁₂ cuboctahedron]", "Zr": "8 F at 2.15 to 2.19 Å", "F1": "2 Zr at 2.15 Å (151° apart) and 1 K at 2.69 Å", "F2": "2 Zr at 2.16 Å (114° apart) and 1 K at 2.72 Å", "F3": "2 Zr at 2.17 and 2.19 Å (113° apart) and 2 K at 2.80 and 2.86 Å"}, "shortest_distances_of_other_pairs_Å": {"Zr–Zr": 3.63, "K–Zr": 3.85}, "lowest_mixture_of_other_formulas": [{"formula": "KZrF5", "space_group": "P-1", "share_of_atoms": 0.636, "formation_energy_eV_per_atom": -3.844, "structure_is_from": "the Materials Project"}, {"formula": "ZrF4", "space_group": "P2_1/c", "share_of_atoms": 0.341, "formation_energy_eV_per_atom": -4.045, "structure_is_from": "the Materials Project"}, {"formula": "Zr", "share_of_atoms": 0.023}], "energy_above_that_mixture_meV_per_atom": 25}, "notes_on_the_results": {"notes": ["Through its 8 F, Zr shares edges with 3 Zr, and corners with 2 Zr. That count leaves out K.", "The relaxed crystal is itself among the listed phases, one from Alexandria.", "The magnetic order is undecided, since the lowest states are too close to rank with confidence.", "Its Fermi level lies about 0.6 eV above a gap of about 5.8 eV, with 1 electron between them for every 11 atoms."]}, "run_times": {"relaxation_and_ground_state": ["The learned potential PET-MAD, first guess at the structure, which DFT may not use (11 atoms): 13 s on 4 vCPUs (AMD EPYC).", "r²SCAN single point, 4 runs (11 atoms): from 11 s (200 k-points, light settings) to 24 s (192 k-points, spin-polarised, light settings) on 4 vCPUs (Intel Xeon), summing to 68 s.", "r²SCAN single point, 17 runs (spin-polarised): from 4 s (11 atoms, 200 k-points, light settings) to 46 s (22 atoms, 360 k-points) on 16 vCPUs, summing to 3.1 min.", "r²SCAN relaxation, 4 runs (spin-polarised): from 16 s (11 atoms, 288 k-points, 6 steps) to 66 s (44 atoms, 75 k-points, 4 steps) on 16 vCPUs, summing to 2.9 min.", "r²SCAN single point with band energies, 2 runs (11 atoms, 720 k-points, spin-polarised): 10 s (bands at 20 k-points) and 30 s (bands at 438 k-points) on 16 vCPUs.", "Together these used 1.8 vCPU-hours."]}}